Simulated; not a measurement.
{"formula": "Ca4PdGa3", "space_group": "Pmm2", "property": "surface energy and work function", "of": {"face": "(0 1 0)", "terminations": ["Ca2Ga2, with Ca2PdGa at 2.17 Å beneath it as cut", "Ca2PdGa, with Ca2Ga2 at 2.17 Å beneath it as cut"]}, "method": {"name": "r²SCAN on a slab", "program": "dft", "known_error": "In our r²SCAN tests, work functions were 0.2 eV too low on average and up to 0.7 (37 faces of 16 crystals), and five elements' mean surface energies within 21% of measurement; compounds' are untested."}, "notes": ["The surface stress is rough: in our test on one face of a metal, it went from 0.8 to 1.9 N/m with the mesh and the thickness.", "The cut breaks 12.7 Ca–Ga (3.14 to 3.16 Å), 10.6 Ca–Ca (3.83 to 3.88 Å), 4.2 Ca–Pd (3.18 Å), 2.1 Ga–Ga (2.65 Å) and 2.1 Pd–Ga (2.52 Å) bonds per nm², for the two new faces together.", "The slab's two sides differ, so its energy and stress are their means, and any pair of numbers is in the order of the terminations.", "The slab is bare and stoichiometric. A learned potential (PET-OMat) chose its cut and starting positions, from which r²SCAN relaxed it, with its middle held. A reconstruction may have been missed, and no other thickness was tried."], "structure": {"cell": {"a": 4.231, "b": 4.333, "c": 11.168}, "sites": [["Ca", "1a", 0, 0, 0], ["Ca", "1b", 0, 0.5, 0.2911], ["Ca", "1c", 0.5, 0, 0.5081], ["Ca", "1d", 0.5, 0.5, 0.7905], ["Pd", "1a", 0, 0, 0.7046], ["Ga", "1b", 0, 0.5, 0.5888], ["Ga", "1c", 0.5, 0, 0.2153], ["Ga", "1d", 0.5, 0.5, 0.0783]], "relaxed_in": "r²SCAN", "starting_structure": "a calculated one from the Alexandria database", "slab": {"atoms": 24, "thickness_A": 13.0, "surface_cell": {"a": 4.23, "b": 11.17, "gamma": 90.0}}}, "values": {"mean_surface_energy_J_per_m2": 0.92, "work_function_eV": [3.16, 3.14], "mean_tensile_surface_stress_averaged_over_directions_N_per_m": 0.4, "outer_atoms_move_out_from_slab_middle_A": [{"Ca": -0.08, "Ga": {"least": -0.21, "greatest": -0.1}}, {"Ca": -0.01, "Pd": -0.2, "Ga": -0.11}]}, "ground_state": {"method": "r²SCAN", "program": "dft", "energy_above_hull_meV_per_atom": 26, "magnetic_order": "none"}, "run_times": {"this_property": ["The learned potential PET-OMat, first guess at the structure, which DFT may not use (8 atoms): 8 s on 4 vCPUs (AMD EPYC).", "The learned potential PET-OMat, screening and relaxations of candidate slabs, 3 runs (at most 112 atoms): from 24 s (1 face) to 3.2 min (12 faces) on 16 vCPUs (AMD EPYC), summing to 4.2 min.", "r²SCAN relaxation in a fixed cell, 4 runs (cell with vacuum): from 14 s (8 atoms, 81 k-points, 4 steps) to 2.0 min (24 atoms, 36 k-points, 6 steps) on 16 vCPUs (Intel Xeon), summing to 4.0 min.", "r²SCAN single point, 2 runs (8 atoms, 169 k-points, cell with vacuum): 39 to 43 s each on 4 vCPUs (Intel Xeon).", "r²SCAN single point, 5 runs: from 21 s (8 atoms, 1,040 k-points) to 82 s (24 atoms, 65 k-points, cell with vacuum) on 16 vCPUs (Intel Xeon), summing to 3.6 min.", "Together these used 3.3 vCPU-hours.", "These runs were for 4 cuts of its faces together."]}}